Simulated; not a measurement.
{"formula": "Ba6NSe2I3", "space_group": "C2/m", "property": "orbital make-up of the electronic states", "method": {"name": "r²SCAN+rVV10, with Löwdin's projections of the states", "program": "our DFT code", "known_error": "In our tests on 61 crystals, our DFT code and VASP agreed within 0.05 eV on a centre and 1 point on a share nine times in ten, but another choice of orbitals often changes a share by 10 to 60% of itself, and typically moves a centre by 0.1 eV, or by 0.3 for an early metal's d and 0.7 for a metal's p."}, "notes": ["Our DFT code projects the states on free atoms' orbitals, made orthogonal by Löwdin's method, and our own script averages over energy, so counts and shares are approximate.", "A shell's centre is the mean energy of the middle 80% of its filled states, over all its element's atoms, and its marks are the means around their 10% and 90% points. Its count includes its share of the bonds, so a formally empty shell has one too.", "What a shell has below the lowest energy that is counted, as in the 2s bands of N, O and F, is left out, so its count can be short.", "Energies are from the Fermi level, and states are counted down to −12 eV, or −17 for Ba 5p. A shell may have gaps between its marks, so its centre is a mean and needn't be a level. Weight in a distant band can pull a mark far out, and the centre too.", "Densities of states are of both spins, and are converged to about 5%, except beside narrow peaks and in dips. Those at the Fermi level are averaged over about 0.1 eV, so beside a steep edge they take in its tail.", "The rest of the states lies in shells that aren't named, such as most elements' outer s, or in no orbital, as between the atoms. Most metals' empty p shells aren't projected on, so their neighbours' counts and shares take in part of that weight.", "The empty d shell of Ba is projected on for the shares, and not for the counts.", "The d shell of Ba is wide enough to take in part of the neighbours' states, so its weight at the Fermi level can be too high.", "These states are calculated without spin–orbit coupling, which would split Ba 5p, I 5p and Se 4p."], "structure": {"cell": {"a": 7.907, "b": 13.632, "c": 8.479, "beta": 107.95}, "sites": [["Ba", "4i", 0.2305, 0, 0.7936], ["Ba", "8j", 0.2131, 0.1482, 0.196], ["N", "2a", 0, 0, 0], ["Se", "4g", 0, 0.335, 0], ["I", "2d", 0, 0.5, 0.5], ["I", "4h", 0, 0.1787, 0.5]], "relaxed_in": "r²SCAN+rVV10", "starting_structure": "a calculated one from the Alexandria database"}, "values": {"filled_shells": {"Ba 5p": {"electrons_per_atom": 6.0, "centre_eV": -14.74, "lower_mark_eV": -15.6, "upper_mark_eV": -13.9}, "N 2p": {"electrons_per_atom": 4.7, "centre_eV": -2.21, "lower_mark_eV": -2.3, "upper_mark_eV": -2.2}, "Se 4p": {"electrons_per_atom": 5.3, "centre_eV": -3.87, "lower_mark_eV": -4.2, "upper_mark_eV": -3.7}, "I 5p": {"electrons_per_atom": 5.6, "centre_eV": -5.39, "lower_mark_eV": -5.9, "upper_mark_eV": -4.7}}, "states_at_the_fermi_level_per_eV_per_atom": 0.45, "mean_states_per_eV_per_atom_in_ranges_from_the_fermi_level": {"−1.5 to 0 eV": 0.11, "−0.3 to 0 eV": 0.34, "0 to 0.3 eV": 0.5, "0 to 1.5 eV": 0.64}, "shares_at_the_fermi_level_percent": {"Ba 5d": 90, "I 5p": 2, "Se 4p": 2, "N 2p": 1, "the rest": 6}, "states_at_the_fermi_level_per_eV_per_atom_of_its_element": {"Ba 5d": 0.82, "N 2p": 0.033, "Se 4p": 0.044, "I 5p": 0.04}}, "ground_state": {"method": "r²SCAN+rVV10", "program": "our DFT code", "energy_above_hull_meV_per_atom": 26, "magnetic_order": "none"}, "notes_on_the_results": {"notes": ["Within 1.5 eV of the Fermi level the density of states, per eV and atom and averaged over about 0.1 eV, is highest (0.99) at +1.25 eV. Unaveraged, it is under 0.002, as in a gap or a very light band, from about −2.13 to −0.68 eV."]}, "run_times": {"this_property": ["Our DFT code, r²SCAN+rVV10 single point with density of states, 2 runs (12 atoms, 180 k-points, 800-point k-mesh for the density of states): 2.0 to 2.4 min each on 16 vCPUs (Intel Xeon).", "Of these, the runs added for the analysis of the shells (methods run: r²SCAN+rVV10) used 38 vCPU-minutes.", "Of these, the runs added for the analysis of the Fermi level (methods run: r²SCAN+rVV10) used 32 vCPU-minutes.", "A calculation may also rest on runs that weren't added for it."]}}